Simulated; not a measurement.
{"formula": "BaNiO3", "space_group": "P6_3/mmc", "property": "point defect", "of": {"defect": "N on O's site"}, "method": {"name": "r²SCAN supercell at one k-point, searched from several starting structures in PBEsol, corrected for its size, and set against HSE06's band edges", "program": "VASP 6.6.1, with our DFT code for the band edges and the permittivity, and pydefect 0.10.1 for the correction", "known_error": "Twenty-four acceptors' levels were 0.26 eV from measured ones on average, and mostly too deep; formation energies were 0.5 eV off for Schottky and Frenkel pairs, nearly all in halides, and a like calculation of neutral oxygen vacancies was 0.8 eV off."}, "notes": ["Charges from +1 to −1 were calculated, in a supercell of 60 atoms whose images lie 9.6 Å apart. There, at one mean-value k-point, away from Γ, VASP relaxed nine defect structures with PBEsol, and then, with r²SCAN, the best at each charge that the defect held. A relaxation stops, often at its first step in the second functional, once it is predicted to gain under 4 meV more in the first or 8 meV in the second, and that gain is counted. One that runs out of steps may have up to 50 meV left. The size correction (after Kumagai and Oba) uses a static permittivity of 12 to 103 by axis.", "N₂ and O₂ are taken as no richer than at 1000 K and 1 bar, and all else is at 0 K.", "The remaining notes are on the crystal's structure and ground state.", "The gap in r²SCAN is typically 20 to 30% too narrow, by our tests."], "caution": "Some of these results are doubtful; see the notes after them.", "structure": {"cell": {"a": 5.65, "c": 4.779}, "sites": [["Ba", "2c", "1/3", "2/3", 0.25], ["Ni", "2a", 0, 0, 0], ["O", "6h", 0.8533, 0.7066, 0.25]], "relaxed_in": "r²SCAN", "starting_structure": "a calculated one from the Materials Project"}, "values": {"host_band_gap_eV": 3.25, "stable_charges": [1, 0, -1], "transition_levels": [{"charges": "+1/0", "above_valence_band_eV": 1.24, "below_conduction_band_eV": 2.01}, {"charges": "0/-1", "above_valence_band_eV": 2.55, "below_conduction_band_eV": 0.7}], "formation_energy_with_fermi_level_at_valence_band_top_eV": {"+1": 2.08, "0": 3.31, "-1": 5.87}, "formation_energy_with_fermi_level_in_mid_gap_eV": 3.31, "growth_for_these_energies": {"favours_the_defect": "most", "chemical_potentials_from_elements_at_0_K_eV": {"N": -1.03, "O": -1.54}, "in_equilibrium_with": ["N₂ gas at 1000 K and 1 bar", "solid BaNiO₂ from the Materials Project"]}, "unpaired_electrons": {"+1": 0, "0": 1, "-1": 0}, "capture_of_a_carrier": {"charge_before": -1, "captures": "hole", "zero_phonon_line_eV": 2.55, "relaxation_energy_eV": 0.55, "mean_phonon_energy_meV": 45, "huang_rhys_factor": 12.1, "classical_barrier_to_nonradiative_capture_eV": 1.84, "emission_peak_if_radiative_eV": 2.01, "emission_width_at_300_K_eV": 0.44}}, "ground_state": {"method": "r²SCAN", "program": "our DFT code", "energy_above_hull_meV_per_atom": 0, "magnetic_order": "none"}, "notes_on_the_results": {"notes": ["Aligned by the mean electrostatic potential, HSE06's valence-band top lies 1.19 eV below r²SCAN's, and its conduction-band bottom 0.45 eV above r²SCAN's, whose gap is 1.61 eV with the supercell's settings. Unless it is said below, a deep level stays put while those edges move, so its depth changes by that edge's shift.", "At a charge of −1, it has 2 Ni at 1.86 Å, where O had 2 Ni at 1.87 Å. At a charge of 0, with one unpaired electron and 79% of the atoms' spin on one N, it has 2 Ni at 1.83 Å, where O had 2 Ni at 1.87 Å. At a charge of +1, it has 1 O at 1.41 Å and 2 Ni at 1.83 Å, where O had 2 Ni at 1.87 Å, and lies 0.6 Å off the site.", "At a charge of −1 the defect can capture a hole from the valence-band top, which frees 2.55 eV. The atoms then move, by 2.6 amu^½ Å in mass-weighted distance, and give 0.55 eV to phonons, so the emission peaks at 2.01 eV. Of that relaxation, 0.33 eV is the correction for the cell's size, mostly for the ions' polarisation beyond it. The motion and its forces are only those within the cell. By the forces that set off that motion, the phonons' mean energy is 45 meV, and so the Huang–Rhys factor is 12. That makes the band 0.37 eV wide at half its height in the cold, and 0.44 eV at 300 K. The two states' parabolas cross 1.8 eV up, which is the classical barrier to capture without light. Any error in HSE06's gap passes into these energies. Stiff modes rule the phonons' mean energy, so the Huang–Rhys factor is a lower bound. In our tests in GaN, this method's emission peaks were 0.15 to 0.9 eV too low.", "Not every starting structure settled in the search for a distortion that traps a hole at a charge of −1, so a lower state at a charge of 0 may have been missed.", "By this method, the last electron at a charge of −1 is bound hardly more deeply, if at all, than one that traps itself in the perfect crystal, which gains 0.63 eV with its self-interaction avoided. So it may belong or pass to the host, and that charge may not be stable. Only the nearest neighbours are listed, so longer bonds may be left out. The host's Ni may turn high-spin beside a defect, which wasn't sought, so lower states may have been missed. In such a compound of Ni, HSE06's gap may be too wide as well as too narrow, and the levels' depths err with it. The edges' error also passes into the formation energies of charged states, and of those with a shallow or localised carrier.", "The remaining notes are on the crystal's structure and ground state.", "The crystal's relaxation began in space group P6_3mc with 10 atoms in the primitive cell, and ended within 0.03 Å of the higher symmetry of space group P6_3/mmc."]}, "run_times": {"this_property": ["Our DFT code, r²SCAN single point (10 atoms, 80 k-points): 7 s on 4 vCPUs (AMD EPYC).", "Our DFT code, HSE06 single point with band energies (10 atoms, 80 k-points, bands at 2 k-points): 26 s on 16 vCPUs (AMD EPYC).", "Our DFT code, r²SCAN single point with band energies (10 atoms, 150 k-points, bands at 4 k-points): 11 s on 4 vCPUs (AMD EPYC).", "Our DFT code, r²SCAN DFPT Γ-point phonons, permittivity and Born charges with their ground state (10 atoms, 150 k-points, further k-points of its own for the field's response): 18 s on 16 vCPUs (AMD EPYC).", "Our DFT code, r²SCAN DFPT Γ-point phonons with their ground state (10 atoms, 576 k-points): 32 s on 16 vCPUs (AMD EPYC).", "pydefect, finite-size charge corrections, 15 runs: 2 to 3 s each on 4 vCPUs, summing to 36 s.", "Its runs, timed or not, include those on the perfect crystal, and any on an element, but not those behind its hull of competing phases."]}}